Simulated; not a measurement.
{"formula": "BeSb2O6", "space_group": "P4_2/mnm", "property": "relaxed structure and formation energy", "method": {"name": "r²SCAN", "program": "dft", "known_error": "On oxides and halides in our tests, it missed measured formation enthalpies by 0.07 eV per atom and volumes by 1% on average. Its competing phases and elements may have used any of our builds. Put on one zero, their energies agreed within 0.13 meV per atom in nine of ten, but about one magnetic run in fifty ended in another state."}, "notes": ["A learned potential took the relaxation's first steps, and DFT finished it. No distortion of lower symmetry was looked for, except any that an order of spins or orbitals brings, so the crystal may be unstable against one.", "The values with spin–orbit coupling rest on a further run, with no atom moved. All the others leave it out.", "The hull is built from a list of measured and predicted phases of these elements, in the same method. Most of those were relaxed by a learned potential and then loosely by DFT, which in a few left the potential's cell as it was.", "A label such as O1 counts that element's sites, in the structure's order.", "The formation energy is relative to hcp Be, rhombohedral Sb and O₂ molecules.", "Our list of phases has no other structure of this formula, so none was compared.", "The gap in r²SCAN is typically 20 to 30% too narrow, by our tests."], "structure": {"cell": {"a": 4.55, "c": 8.914}, "sites": [["Be", "2a", 0, 0, 0], ["Sb", "4e", 0, 0, 0.3319], ["O", "4f", 0.2974, 0.2974, 0], ["O", "8j", 0.3096, 0.3096, 0.3404]], "relaxed_in": "r²SCAN", "before_relaxation": {"source": "a guess, made by putting other elements into another crystal's structure, and relaxing or resizing it with learned potentials", "space_group": "P4_2/mnm", "cell": {"a": 4.572, "c": 8.864}, "sites": [["Be", "2a", 0, 0, 0], ["Sb", "4e", 0, 0, 0.3313], ["O", "4f", 0.2978, 0.2978, 0], ["O", "8j", 0.3101, 0.3101, 0.3415]]}}, "values": {"formation_energy_eV_per_atom": -1.741, "energy_above_hull_meV_per_atom": 22, "cohesive_energy_eV_per_atom": 4.62, "band_gap_eV": 2.36, "gap_is_direct": true, "least_direct_gap_eV": 2.36, "density_g_per_cm3": 6.27, "volume_Å3_per_atom": 10.25, "magnetic_order": "none", "formation_energy_with_spin_orbit_eV_per_atom": -1.732, "band_gap_with_spin_orbit_eV": 2.36, "least_direct_gap_with_spin_orbit_eV": 2.36, "dimensions_of_bonding": 3, "is_polar": false, "nearest_neighbours_Å": {"Be–O": 1.88, "Sb–O": 1.96}, "neighbours": {"Be": "6 O (4 at 1.88 and 2 at 1.91 Å) [BeO₆ octahedron, angles 81 to 99°]", "Sb": "6 O (2 at 1.96 and 4 at 1.99 Å) [SbO₆ octahedron, angles 77 to 100°]", "O1": "1 Be at 1.91 Å and 2 Sb at 1.99 Å", "O2": "1 Be at 1.88 Å and 2 Sb at 1.96 and 1.99 Å"}, "shortest_distances_of_other_pairs_Å": {"Be–Sb": 2.96, "Sb–Sb": 3.0}, "lowest_mixture_of_other_formulas": [{"formula": "Sb2O5", "space_group": "C2/c", "share_of_atoms": 0.778, "formation_energy_eV_per_atom": -1.415}, {"formula": "BeO", "space_group": "P6_3mc", "share_of_atoms": 0.222, "formation_energy_eV_per_atom": -2.978, "structure_is_from": "the Materials Project"}], "energy_above_that_mixture_meV_per_atom": 22}, "notes_on_the_results": {"notes": ["Through its 6 O, Be shares edges with 2 Sb, and corners with 8 Sb. Through its 6 O, Sb shares edges with 1 Be and 1 Sb, and corners with 4 Be and 4 Sb (Sb–O–Sb 126°).", "The relaxed crystal is itself among the listed phases, one built by analogy with a form of MgSb₂O₆.", "No moments survive from a start with parallel spins.", "The band gap is direct, at Γ."]}, "run_times": {"relaxation_and_ground_state": ["The learned potential PET-MAD, first guess at the structure, which DFT may not use (18 atoms): 15 s on 4 vCPUs (AMD EPYC).", "r²SCAN single point, 3 runs (18 atoms): from 5 s (75 k-points, spin-polarised) to 10 s (192 k-points) on 4 vCPUs (AMD EPYC), summing to 21 s.", "r²SCAN relaxation (18 atoms, 75 k-points, 6 steps): 10 s on 4 vCPUs (AMD EPYC).", "r²SCAN single point with band energies, 2 runs (18 atoms, 75 k-points): 4 s (bands at 3 k-points) and 8 s (bands at 58 k-points) on 4 vCPUs (AMD EPYC).", "r²SCAN+SOC single point with band energies (18 atoms, 36 k-points, bands at 9 k-points): 10 s on 16 vCPUs (Intel Xeon).", "Together these used 6.5 vCPU-minutes."]}}